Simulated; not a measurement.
{"formula": "AuSn", "space_group": "P6_3/mmc", "property": "dilute substitutional solute", "of": {"solute": "Mn"}, "method": {"name": "r²SCAN supercell, relaxed in a fixed cell and corrected for its strain", "program": "dft", "known_error": "In pure non-magnetic metals, plain r²SCAN missed 22 measured heats of solution by 0.13 eV on average and up to 0.5, 32 changes of volume by 0.6 Å³ and up to 3.8, with transition metals' the worst, and 18 bindings with a vacancy by 0.07 eV and up to 0.2, and all three heats at saturation were 0.3 to 0.7 eV too high; no compound was checked."}, "notes": ["One atom of Mn took the place of one of Sn or Au in a supercell of 48 atoms that repeats every 10.4 Å, and the atoms were relaxed in the fixed cell. Each of two unlike sites was calculated.", "No site between the atoms was calculated. Each relaxation kept its starting symmetry, so a lower form with less would have been missed. Zero-point motion and the entropy of vibrations are left out.", "The values leave out spin–orbit coupling."], "values": {"replaces": "Sn", "heat_of_solution_from_its_element_eV": -0.2, "chemical_potential_of_the_replaced_atom_for_that_heat_from_its_element_eV": -0.26, "replaces_at_saturation": "Au", "heat_of_solution_at_saturation_eV": 0.45, "change_of_volume_Å3_per_solute_atom": -8.2, "solute_moment_μB": 4.4}, "structure": {"cell": {"a": 4.355, "c": 5.602}, "sites": [["Au", "2a", 0, 0, 0], ["Sn", "2c", "1/3", "2/3", 0.25]], "relaxed_in": "r²SCAN", "starting_structure": "a measured one from the Crystallography Open Database"}, "ground_state": {"method": "r²SCAN", "program": "dft", "energy_above_hull_meV_per_atom": 0, "magnetic_order": "none"}, "notes_on_the_results": {"notes": ["Its heat of solution on Sn is −0.20 eV, counted from antiferromagnetic δ-Mn (space group Im-3m, lower in r²SCAN than its usual form), so dissolving it gives off heat. That is for the growth of the host that favours the solute most, with a chemical potential, counted from the element at 0 K, of −0.26 eV for Sn, in equilibrium with elemental Au. It would be −0.06 eV on Au, in the growth that favours each. At saturation the heat on Au is 0.45 eV, with chemical potentials, counted from the elements at 0 K, of −0.51 eV for Mn and −0.21 eV for Au, in equilibrium with solid Au₂Sn₃ from our own calculations and solid MnAuSn from the Materials Project. The higher that is, the less dissolves.", "Relaxing moves the nearest atoms: 6 Au by 0.07 Å inwards on average. By the cell's stress and the host's bulk modulus, each atom of Mn would shrink the crystal by 8.2 Å³, or 36% of a mean atom's volume. For the fixed cell's strain, 0.01 eV has been taken off its energy there. The Mn has a moment of 4.44 μB. A real solute's may fluctuate or be screened, which this calculation can't show, and its size and heat depend on it."]}, "run_times": {"this_property": ["Choice of a supercell: 3 s on 16 vCPUs (Intel Xeon).", "r²SCAN single point, 3 runs (4 atoms, 1,536 k-points): 12 to 15 s each on 4 vCPUs (AMD EPYC), summing to 41 s.", "r²SCAN single point, 4 runs (48 atoms, spin-polarised): from 41 s (3×3×3 k-mesh) to 2.7 min (128 k-points) on 16 vCPUs (AMD EPYC), summing to 6.9 min.", "r²SCAN relaxation in a fixed cell, 6 runs (48 atoms, 3×3×3 k-mesh): from 24 s (4 steps) to 1.8 min (spin-polarised, 4 steps) on 16 vCPUs (AMD EPYC), summing to 6.6 min.", "Together these used 3.7 vCPU-hours.", "Its runs, timed or not, include those on the perfect crystal, but not any shared ones behind its elements' energies and its competing phases."]}}